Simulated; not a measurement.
{"formula": "Ag2HgSeBr2", "space_group": "Cmc2_1", "property": "refractive index and optical absorption", "method": {"name": "r²SCAN+rVV10 by independent particles, moved to HSE06's gap, without excitons, local fields, phonons or spin–orbit coupling", "program": "dft", "known_error": "In our tests on 54 crystals with direct gaps over 1.2 eV, it missed the refractive index measured below the gap by 3% on average, while Abbe numbers were about a quarter too high, and absorption near the edge was often only half the measured."}, "notes": ["If p, d or f levels of Hg form a band edge, spin–orbit coupling mixes them, which can shrink the spread between polarisations.", "The onsets share the error of HSE06's gap. In our tests on 80 compounds of Cu or Ag, HSE06 missed the measured gap by 0.35 eV on average, and was usually too narrow.", "Coordinates of k are in the reciprocal axes of the conventional cell.", "The remaining notes are on the crystal's structure and ground state.", "r²SCAN+rVV10 puts Cu's and Ag's filled d levels too high, so such a compound's gap is typically 1 to 2 eV too narrow, and can close."], "caution": "The crystal's structure or ground state is in some doubt; see the notes after the results.", "values": {"refractive_index_at_long_wavelengths": 2.34, "electronic_permittivity": 5.47, "refractive_index_at_589_nm": 2.5, "refractive_index_at_589_nm_by_polarisation": {"along a": 2.46, "along b": 2.53, "along c": 2.5}, "birefringence_at_long_wavelengths": 0.061, "birefringence_at_589_nm": 0.07, "abbe_number": null, "onset_of_direct_absorption_at_1_per_μm_eV": 2.49, "onset_above_band_gap_eV": 0.39, "onset_of_direct_absorption_at_10_per_μm_eV": 3.28, "direct_absorption_at_589_nm_per_μm": 0, "efficiency_of_an_ideal_solar_cell_0.5_μm_thick_by_direct_absorption_percent": 9.7}, "structure": {"cell": {"a": 15.195, "b": 6.411, "c": 6.526}, "sites": [["Ag", "8b", 0.1645, 0.1169, 0], ["Hg", "4a", 0, 0.4866, 0.3747], ["Se", "4a", 0, 0.2039, 0.1109], ["Br", "8b", 0.1694, 0.2931, 0.612]], "relaxed_in": "r²SCAN+rVV10", "starting_structure": "a calculated one, made by putting other elements into a structure from the Materials Project or the Crystallography Open Database and relaxing it with the learned potential PET-OMat"}, "ground_state": {"method": "r²SCAN+rVV10", "program": "dft", "energy_above_hull_meV_per_atom": 24, "magnetic_order": "none"}, "notes_on_the_results": {"notes": ["Every transition is moved up by 0.75 eV, which makes the least direct gap 2.46 eV, as in HSE06. The band gap in HSE06 is 2.10 eV, and without phonons nothing is absorbed between the two.", "The transition across r²SCAN+rVV10's least direct gap, at a point near k = (0.13, 0, 0), is allowed: its Kane energy 2|p|²/m is 1.07 eV, as a mean over polarisations (0.55 along a, 0.00 along b and 2.7 along c).", "Some polarisation reaches 1 per μm at 2.46 eV, and at 2.71 eV all of them do, a spread of 0.25 eV. By axis, it is first reached at 2.52 eV along a, 2.71 eV along b and 2.46 eV along c.", "Up to 9 eV, the mean ε₂, smoothed by 0.1 eV, has peaks of 7.0 at 4.8 eV, 6.7 at 5.9 eV and 5.9 at 8.1 eV.", "The mean index rises by 0.1808 from 656 to 486 nm, for an Abbe number of 8.3, which doesn't count, since the crystal absorbs at or near those wavelengths.", "Sunlight (AM1.5G) offers 12.5 mA/cm² above the band gap of 2.10 eV, of which a film 500 nm thick on a mirror, with no reflection at its front, absorbs 5.9 by direct transitions. With only the radiative loss of a perfect absorber with that gap, a film's efficiency would be 9.7%. With so indirect a gap a real film also absorbs with a phonon's help, as silicon does, and could be far more efficient.", "The remaining notes are on the crystal's structure and ground state.", "The crystal's relaxation moved far from the starting structure."]}, "run_times": {"this_property": ["HSE06 single point with band energies (12 atoms, 48 k-points, bands at 2 k-points): 22 s on 16 vCPUs (AMD EPYC).", "r²SCAN+rVV10 single point with independent-particle optics (12 atoms, 75 k-points, 146 bands, k·p interpolation between the k-points): 2.2 min on 4 vCPUs (Intel Xeon).", "r²SCAN+rVV10 single point with independent-particle optics (12 atoms, 75 k-points, 1 k-point for the optics, 22 empty bands): 89 s on 4 vCPUs (Intel Xeon).", "Together these used 20 vCPU-minutes."]}}